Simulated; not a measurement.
{"material": "amorphous Sn₄₄Al₃₀Si₁₄In₁₂ oxide", "nominal_atomic_percent": {"Al": 10.75, "In": 4.3, "O": 64.16, "Si": 5.02, "Sn": 15.77}, "how_its_cells_were_made": "The learned potential PET-MAD-S 1.6 cooled 6 melts of about 100 atoms (starting temperature 3400 to 3700 K) at 75 to 82 K/ps, with its pressure corrected to DFT's, to 45% of their starting temperature, and then to 300 K in a few ps. VASP, in r²SCAN+rVV10 without spin, then relaxed each glass's atoms and volume at 0 K. Springs kept the hot anions from pairing. So fast a quench leaves more disorder than a real glass has, and the composition may really crystallise or unmix.", "cells": 6, "density": {"method": "The volume that VASP's r²SCAN+rVV10 gave after the learned potential's quench.", "known_error": "It was 4% from the measured density (root mean square) in 45 oxide glasses and dense films.", "g_per_cm3": 5.22}, "thermal_conductivity": {"method": "Calculated by the harmonic theory of Allen and Feldman, in r²SCAN+rVV10 without spin, by our plane-wave PAW DFT code. That relaxed each cell's atoms again at its volume, to 0.003 eV/Å, and found its force constants by perturbation theory, at 500 eV and Γ. They were interpolated to 4×4×4 wavevectors, with the long-ranged forces of the Born charges. A mode's diffusivity sums its couplings to the others by the heat flux, and we gave that sum's delta function a Gaussian's standard deviation of 1.3 meV, which is four spacings of the lower half of the modes. The modes have Bose–Einstein statistics, and the structure is frozen at every temperature. Anharmonicity, the long free paths of sound waves, any electrons' heat and a film's interfaces are left out.", "known_error": "It usually reads low, and it failed its check on films. For about 55 bulk oxide glasses at room temperature, it gave a median 0.8 of the measured value, and 0.65 to 1.1 for eight in ten. About a quarter of those were measured as diffusivities, which we multiplied by our own heat capacities. For 19 oxide and nitride films the median was 0.8 too, but that range was 0.5 to 1.6, and it predicted the changes between one laboratory's films no better than assuming none. In–Zn and In–Ga–Zn oxides read 0.45 to 0.75, and no oxide of Hf or Zr could be checked. Other temperatures are nearly unchecked, and the cold values can be much lower still, as Si₃N₄'s was at 100 K.", "numerical_tests": "In tests on three to fourteen oxide cells each, other k-points, a higher cutoff or HSE06 moved the value at 300 K by under 2%. Twice the atoms moved Al₂O₃'s by 2%, and SiO₂'s by −1 ± 8%. VASP's force constants, with our own sum, agreed within 3% in two cells.", "at_300_k_w_per_m_k": 0.803, "its_standard_error_over_the_cells": 0.02, "by_cell_at_300_k_w_per_m_k": {"1": 0.759, "2": 0.817, "3": 0.796, "4": 0.77, "5": 0.866, "6": 0.81}, "thermal_diffusivity_at_300_k_mm2_per_s": 0.336, "by_temperature_w_per_m_k": {"100 K": 0.41, "150 K": 0.562, "200 K": 0.671, "250 K": 0.748, "300 K": 0.803, "400 K": 0.873, "500 K": 0.913, "600 K": 0.937}}, "minimum_thermal_conductivity": {"method": "Cahill and Pohl's formula, for comparison, with the speeds of sound from Voigt's averages of VASP's r²SCAN+rVV10 elastic constants. For those a learned potential proposed how the ions follow a strain.", "known_error": "For about 75 oxides and nitrides, the value at 300 K was a median 1.0 times the measured one, and 0.7 to 1.6 for eight in ten. Such cells' Young's moduli average about a fifth under the measured ones, so the speeds are probably a tenth low.", "longitudinal_and_transverse_speeds_km_per_s": [5.74, 3.0], "at_300_k_w_per_m_k": 1.1, "at_high_temperature_w_per_m_k": 1.2}, "thermodynamics": {"method": "Our harmonic sums over the same r²SCAN+rVV10 modes of our DFT code, at constant volume.", "known_error": "They weren't checked against measurements. They leave out anharmonicity, expansion, the glass transition and the configurational entropy.", "heat_capacity_j_per_g_k": {"100 K": 0.173, "150 K": 0.269, "200 K": 0.348, "250 K": 0.41, "300 K": 0.457, "400 K": 0.521, "500 K": 0.56, "600 K": 0.584}, "vibrational_entropy_at_300_k_j_per_k_and_mole_of_atoms": 17.3, "zero_point_energy_mev_per_atom": 79.1}, "vibrations": {"method": "Our sums over the same harmonic r²SCAN+rVV10 modes and Allen–Feldman diffusivities of our DFT code, with the cells pooled. A participation ratio is 1 where all atoms share a mode's energy equally.", "known_error": "They weren't checked against measurements. In four cells of various glasses, VASP's wavenumbers agreed within about 5 cm⁻¹ (root mean square). So small a cell describes the lowest band poorly, and overstates a localised mode's participation ratio.", "columns": ["per cent of the modes", "their mean diffusivity in mm²/s", "per cent of the conductivity at 300 K", "their mean participation ratio at Γ", "per cent of the infrared intensity at Γ, by the Born charges of every cell"], "by_wavenumber_per_cm": {"0 to 100": [6.7, 0.685, 19.3, 0.22, 1.0], "100 to 200": [16.1, 0.436, 28.6, 0.32, 4.7], "200 to 300": [15.5, 0.337, 19.6, 0.41, 9.3], "300 to 400": [13.2, 0.263, 11.7, 0.37, 10.2], "400 to 500": [12.1, 0.233, 8.2, 0.33, 13.9], "500 to 600": [11.3, 0.233, 6.5, 0.29, 17.0], "600 to 700": [8.6, 0.195, 3.4, 0.22, 13.5], "700 to 800": [7.0, 0.152, 1.7, 0.15, 10.7], "800 to 900": [4.5, 0.118, 0.7, 0.09, 8.2], "900 to 1000": [2.8, 0.076, 0.2, 0.05, 5.0], "1000 to 1100": [1.4, 0.051, 0.1, 0.04, 4.1], "1100 to 1200": [0.6, 0.046, 0.0, 0.03, 2.2], "1200 to 1300": [0.1, 0.017, 0.0, 0.02, 0.2]}}, "dielectric_response": {"method": "Perturbation theory in r²SCAN+rVV10 by our DFT code, on a shifted 2×2×2 mesh, with the ions' part from the harmonic modes at Γ. One soft mode can dominate that part in a cell, so these are medians over every cell.", "known_error": "These weren't themselves checked against measurements. In 356 oxide cells both constants were a median 2% above those of a method in VASP, whose static constant erred by about 25% against measured oxides. That one was 1.6 to 1.8 times too high for five of nine films with much La or Zr, and only 0.4 to 0.6 of the four highest measured constants, those of Nb₂O₅, SrTa₂O₆, LaLuO₃ and a bismuth borate.", "electronic_dielectric_constant": 3.58, "static_dielectric_constant": 12.1, "mean_born_charges_e": {"Al": 2.92, "In": 3.35, "O": -1.95, "Si": 3.3, "Sn": 3.99}}, "run_times": ["r²SCAN+rVV10 relaxation, perturbation theory with a field and Allen–Feldman sums in our DFT code, 6 runs (98 to 103 atoms): 436 to 706 s each on 16 vCPUs (AMD EPYC)."]}